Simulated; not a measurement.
{"formula": "Hf3Rh2CuZn3", "space_group": "P-62m", "property": "orbital make-up of the electronic states", "method": {"name": "r²SCAN, with Löwdin's projections of the states", "program": "our DFT code", "known_error": "In our tests on 61 crystals, our DFT code and VASP agreed within 0.05 eV on a centre and 1 point on a share nine times in ten, but another choice of orbitals often changes a share by 10 to 60% of itself, and typically moves a centre by 0.1 eV, or by 0.3 for an early metal's d and 0.7 for a metal's p."}, "notes": ["Our DFT code projects the states on free atoms' orbitals, made orthogonal by Löwdin's method, and our own script averages over energy, so counts and shares are approximate.", "A shell's centre is the mean energy of the middle 80% of its filled states, over all its element's atoms, and its marks are the means around their 10% and 90% points. Its count includes its share of the bonds, so a formally empty shell has one too.", "In our tests against measurement (in arXiv:1505.05245 and arXiv:2007.11150), r²SCAN put the d states of Zn and Cd 1.6 to 3.2 eV too high.", "Energies are from the Fermi level, and states are counted down to −12 eV, or −17 for Hf 5d and Zn 3d. A shell may have gaps between its marks, so its centre is a mean and needn't be a level. Weight in a distant band can pull a mark far out, and the centre too.", "Densities of states are of both spins, and are converged to about 5%, except beside narrow peaks and in dips. Those at the Fermi level are averaged over about 0.1 eV, so beside a steep edge they take in its tail.", "The rest of the states lies in shells that aren't named, such as most elements' outer s, or in no orbital, as between the atoms. Most metals' empty p shells aren't projected on, so their neighbours' counts and shares take in part of that weight.", "These states are calculated without spin–orbit coupling, which would split Hf 5d."], "structure": {"cell": {"a": 7.175, "c": 3.262}, "sites": [["Hf", "3f", 0.4037, 0, 0], ["Rh", "2d", "1/3", "2/3", 0.5], ["Cu", "1a", 0, 0, 0], ["Zn", "3g", 0.7423, 0, 0.5]], "relaxed_in": "r²SCAN", "starting_structure": "a calculated one from the Alexandria database"}, "values": {"filled_shells": {"Hf 5d": {"electrons_per_atom": 3.2, "centre_eV": -2.55, "lower_mark_eV": -5.5, "upper_mark_eV": -0.4}, "Rh 4d": {"electrons_per_atom": 8.4, "centre_eV": -3.19, "lower_mark_eV": -4.5, "upper_mark_eV": -1.8}, "Cu 3d": {"electrons_per_atom": 9.7, "centre_eV": -3.36, "lower_mark_eV": -4.3, "upper_mark_eV": -2.7}, "Zn 3d": {"electrons_per_atom": 9.9, "centre_eV": -7.32, "lower_mark_eV": -7.5, "upper_mark_eV": -7.0}}, "states_at_the_fermi_level_per_eV_per_atom": 0.5, "mean_states_per_eV_per_atom_in_ranges_from_the_fermi_level": {"−1.5 to 0 eV": 0.53, "−0.3 to 0 eV": 0.54, "0 to 0.3 eV": 0.65, "0 to 1.5 eV": 0.47}, "shares_at_the_fermi_level_percent": {"Hf 5d": 55, "Rh 4d": 11, "Cu 3d": 2, "Zn 3d": 1, "the rest": 31}, "states_at_the_fermi_level_per_eV_per_atom_of_its_element": {"Hf 5d": 0.83, "Rh 4d": 0.25, "Cu 3d": 0.073, "Zn 3d": 0.011}}, "ground_state": {"method": "r²SCAN", "program": "our DFT code", "energy_above_hull_meV_per_atom": 12, "magnetic_order": "none"}, "notes_on_the_results": {"notes": ["Within 1.5 eV of the Fermi level the density of states, per eV and atom and averaged over about 0.1 eV, is highest (0.79) at +1.35 eV. Within 1.5 eV of the Fermi level it is lowest (0.23) at +0.70 eV."]}, "run_times": {"this_property": ["Our DFT code, r²SCAN single point with density of states (9 atoms, 396 k-points, 2,420-point k-mesh for the density of states): 43 s on 16 vCPUs (Intel Xeon)."]}}